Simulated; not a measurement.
{"formula": "Ba2YInSe5", "space_group": "Cmc2_1", "property": "the gap in a hybrid that is tuned to an exact condition in this crystal", "method": {"name": "an optimally tuned hybrid, starting from the crystal as relaxed in r²SCAN+rVV10", "program": "Our DFT code; Quantum ESPRESSO 7.5 and the patched development version 8.0dev_s227 for the tuning; Wannier90 4.0.3", "run_in": "an optimally tuned hybrid with spin–orbit coupling", "in_general": "It is a PBE-based variant of Wing et al.'s hybrid (arXiv:2012.03278). Exact exchange has a share 1/ε∞ at long range. At short range it is tuned until removing an electron from a valence Wannier function costs its level's depth. Elements beyond Ni bring spin–orbit coupling. On 16 simple solids' measured cells, ours missed measured gaps by 0.13 eV on average, 0.4 at worst, allowing for omitted zero-point motion. Quantum ESPRESSO gives the energies, Wannier90 the function, pydefect the images' term and our DFT code the bands. Our own scripts find the share and the function's level and spread, and take spin–orbit coupling and off-mesh edges from a simpler hybrid.", "caveats": ["With r²SCAN's permittivity in place of a hybrid's, this version's gaps lay 0.1 eV under the published method's on average in 16 solids, and 0.3 eV under at most."]}, "notes": ["The crystal as relaxed in r²SCAN+rVV10 was calculated, with no atom moved, in a hybrid based on PBE whose share of exact exchange changes smoothly with the distance between electrons, from one value to another, and is half-way at 1.3 Å. That distance, set by a range parameter of 0.2 per bohr, is held fixed. Quantum ESPRESSO and Wannier90 tuned the share, and our DFT code gave the bands."], "structure": {"cell": {"a": 4.27, "b": 18.811, "c": 13.322}, "sites": [["Ba", "4a", 0, 0.1172, 0], ["Ba", "4a", 0, 0.1325, 0.3679], ["Y", "4a", 0, 0.2107, 0.6639], ["In", "4a", 0, 0.4482, 0.2449], ["Se", "4a", 0, 0.05, 0.6314], ["Se", "4a", 0, 0.291, 0.0238], ["Se", "4a", 0, 0.3129, 0.3127], ["Se", "4a", 0, 0.3568, 0.6813], ["Se", "4a", 0, 0.4948, 0.9163]], "relaxed_in": "r²SCAN+rVV10", "starting_structure": "a measured one from the Crystallography Open Database"}, "values": {"band_gap_by_the_optimally_tuned_hybrid_in_eV": 2.52, "excess_of_the_least_direct_gap_over_the_band_gap_by_the_optimally_tuned_hybrid_in_eV": 0, "tuned_share_of_exact_exchange_at_short_range_in_%": 36.7, "spread_of_the_Wannier_function_that_it's_tuned_on_in_Å²": 2.91}, "notes_on_the_results": {"notes": ["At long range the share is 16.4%, the inverse of the electronic permittivity, which by perturbation theory in r²SCAN is 6.10, the mean of the principal values 5.90, 6.05 and 6.35.", "The share at short range was tuned on a Wannier function of the topmost isolated valence bands (14 per formula unit). Of the functions nearest to Se, which make up 97% of the levels near the valence top, it had the highest mean level in a first trial. Its centre is at Se, and its spread is 2.91 Å².", "In exact theory, taking an electron out of the highest filled level costs just that level's depth. A solid's bands are too spread out to show whether a hybrid obeys this, so it is asked of the function. In a cell of 54 atoms, with 0.28 eV added for the hole's periodic images, taking the electron out cost 0.16 eV more than the depth at a share of 27%, and 0.01 eV more than the depth at a share of 36%. A straight line through those gives the tuned share, 36.7%. An error of a tenth in the images' term would move that by 1.7 points.", "Band gap in the tuned hybrid, with spin–orbit coupling: 2.52 eV, direct, at Γ. Without the coupling the band gap is 2.64 eV. The change that the coupling makes was found on a coarser k-mesh."]}, "run_times": {"this_calculation": ["Our DFT code, r²SCAN DFPT permittivity and Born charges with their ground state (18 atoms, 40 k-points, further k-points of its own for the field's response): 90 s on 16 vCPUs (AMD EPYC).", "pydefect, image-charge correction: 2 s on 4 vCPUs (AMD EPYC).", "Our DFT code, PBE-based global hybrid single point with band energies (18 atoms, 20 k-points, bands at 2 k-points): 1.8 min on 32 vCPUs (AMD EPYC).", "Our DFT code, PBE-based global hybrid single point with band energies (18 atoms, 10 k-points, bands at 2 k-points): 2.2 min on 16 vCPUs (AMD EPYC).", "Our DFT code, range-separated hybrid single point (18 atoms, 20 k-points): 1.8 min on 32 vCPUs (AMD EPYC).", "Our DFT code, range-separated hybrid single point (18 atoms, 10 k-points): 87 s on 16 vCPUs (AMD EPYC).", "Our DFT code, r²SCAN+SOC single point with band energies (18 atoms, 20 k-points, with a search for the band edges over many further k-points): 64 s on 16 vCPUs (AMD EPYC).", "Our DFT code, PBE-based global hybrid+SOC single point (18 atoms, 10 k-points): 6.0 min on 32 vCPUs (AMD EPYC)."]}}